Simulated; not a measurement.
{"formula": "MgPdCuGa", "space_group": "F-43m", "property": "orbital make-up of the electronic states", "method": {"name": "r²SCAN, with Löwdin's projections of the states", "program": "our DFT code", "known_error": "In our tests on 61 crystals, our DFT code and VASP agreed within 0.05 eV on a centre and 1 point on a share nine times in ten, but another choice of orbitals often changes a share by 10 to 60% of itself, and typically moves a centre by 0.1 eV, or by 0.3 for an early metal's d and 0.7 for a metal's p."}, "notes": ["Our DFT code projects the states on free atoms' orbitals, made orthogonal by Löwdin's method, and our own script averages over energy, so counts and shares are approximate.", "A shell's centre is the mean energy of the middle 80% of its filled states, over all its element's atoms, and its marks are the means around their 10% and 90% points. Its count includes its share of the bonds, so a formally empty shell has one too.", "Energies are from the Fermi level, and states are counted down to −12 eV, or −17 for Ga 4s and Ga 4p. A shell may have gaps between its marks, so its centre is a mean and needn't be a level. Weight in a distant band can pull a mark far out, and the centre too.", "Densities of states are of both spins, and are converged to about 5%, except beside narrow peaks and in dips. Those at the Fermi level are averaged over about 0.1 eV, so beside a steep edge they take in its tail.", "The rest of the states lies in shells that aren't named, such as most elements' outer s, or in no orbital, as between the atoms. Most metals' empty p shells aren't projected on, so their neighbours' counts and shares take in part of that weight."], "values": {"filled_shells": {"Pd 4d": {"electrons_per_atom": 9.5, "centre_eV": -3.59, "lower_mark_eV": -5.1, "upper_mark_eV": -2.1}, "Cu 3d": {"electrons_per_atom": 9.8, "centre_eV": -3.34, "lower_mark_eV": -4.3, "upper_mark_eV": -2.6}, "Ga 4s": {"electrons_per_atom": 1.3, "centre_eV": -7.1, "lower_mark_eV": -9.1, "upper_mark_eV": -1.8}, "Ga 4p": {"electrons_per_atom": 2.9, "centre_eV": -3.4, "lower_mark_eV": -6.2, "upper_mark_eV": -0.5}}, "states_at_the_fermi_level_per_eV_per_atom": 0.29, "mean_states_per_eV_per_atom_in_ranges_from_the_fermi_level": {"−1.5 to 0 eV": 0.39, "−0.3 to 0 eV": 0.3, "0 to 0.3 eV": 0.28, "0 to 1.5 eV": 0.23}, "shares_at_the_fermi_level_percent": {"Ga 4p": 44, "Pd 4d": 18, "Cu 3d": 7, "Ga 4s": 7, "the rest": 24}, "states_at_the_fermi_level_per_eV_per_atom_of_its_element": {"Pd 4d": 0.2, "Cu 3d": 0.085, "Ga 4s": 0.083, "Ga 4p": 0.51}}, "structure": {"cell": {"a": 6.132}, "sites": [["Mg", "4a", 0, 0, 0], ["Pd", "4c", 0.25, 0.25, 0.25], ["Cu", "4d", 0.75, 0.75, 0.75], ["Ga", "4b", 0.5, 0.5, 0.5]], "relaxed_in": "r²SCAN", "starting_structure": "a calculated one from the Open Quantum Materials Database"}, "ground_state": {"method": "r²SCAN", "program": "our DFT code", "energy_above_hull_meV_per_atom": 43, "magnetic_order": "none"}, "notes_on_the_results": {"notes": ["Within 1.5 eV of the Fermi level the density of states, per eV and atom and averaged over about 0.1 eV, is highest (0.50) at −1.35 eV. It stays above half of that from −1.68 to +0.47 eV, which reaches beyond those 1.5 eV. Within 1.5 eV of the Fermi level it is lowest (0.17) at the upper end of that range."]}, "run_times": {"this_property": ["Our DFT code, r²SCAN single point with density of states (4 atoms, 10×10×10 k-mesh, 19×19×19 k-mesh for the density of states): 18 s on 4 vCPUs (AMD EPYC)."]}}